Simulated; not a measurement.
{"formula": "ScRuSb", "space_group": "P-62m", "property": "Bader charges", "method": {"name": "r²SCAN, with Bader's analysis of the density", "program": "our DFT code", "known_error": "In our tests on over 100 crystals, our DFT code's and VASP's mean charges of an element differed by 0.01 e in the median, and by about 0.3 e at most, in perchlorates, where our DFT code's match a calculation with all the electrons."}, "notes": ["Sites are numbered by element in the order of the structure's list, and are given only where an element's atoms differ by 0.05 e or more.", "A Bader charge is not an oxidation state: in a salt it's usually smaller, and in an alloy it also counts how the atoms share the space.", "Our own script averages the atoms' charges, and gives any maximum of the density on a bond between two like atoms of a non-metal or metalloid to those atoms.", "Electrons between the atoms, as in an electride, count as an atom's unless the density has a maximum there.", "The values leave out spin–orbit coupling."], "structure": {"cell": {"a": 6.975, "c": 4.018}, "sites": [["Sc", "3f", 0.416, 0, 0], ["Ru", "3g", 0.7569, 0, 0.5], ["Sb", "1a", 0, 0, 0], ["Sb", "2d", "1/3", "2/3", 0.5]], "relaxed_in": "r²SCAN", "starting_structure": "a calculated one from the Alexandria database"}, "values": {"mean_charges_e": {"Sc": 1.56, "Ru": -0.8, "Sb": -0.77}, "charges_of_unlike_sites_e": {"Sb1": -0.16, "Sb2": -1.07}, "mean_basin_volumes_Å3": {"Sc": 11.2, "Ru": 20.9, "Sb": 24.2}}, "ground_state": {"method": "r²SCAN", "program": "our DFT code", "energy_above_hull_meV_per_atom": 68, "magnetic_order": "none"}, "run_times": {"this_property": ["Our DFT code, r²SCAN single point with Bader charges (9 atoms, 588 k-points): 30 s on 4 vCPUs (AMD EPYC)."]}}